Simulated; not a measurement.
{"formula": "Sr2MgAu3Ge4", "space_group": "P-4m2", "property": "electric field gradients and quadrupole couplings", "method": {"name": "r²SCAN", "program": "dft", "known_error": "These runs use's own PAW data, which differ from the ground state's."}, "notes": ["The gradients are for atoms at rest. Vzz is the tensor's principal value of largest size. A coupling is the size of eQVzz/h, for the isotope's tabulated quadrupole moment Q (Stone, IAEA, INDC(NDS)-0833, 2021). A site's number counts its element's sites in the structure's order.", "Spin–orbit coupling is left out, which can move the gradients at and beside Au. In our tests it moved some heavy elements' by next to nothing, and Bi's in Bi₂Se₃ by over half."], "caution": "Some of these results are doubtful; see the notes after them.", "structure": {"cell": {"a": 4.414, "c": 11.154}, "sites": [["Sr", "2g", 0, 0.5, 0.254], ["Mg", "1a", 0, 0, 0], ["Au", "1b", 0.5, 0.5, 0], ["Au", "2g", 0, 0.5, 0.6306], ["Ge", "1c", 0.5, 0.5, 0.5], ["Ge", "1d", 0, 0, 0.5], ["Ge", "2g", 0, 0.5, 0.8591]], "relaxed_in": "r²SCAN", "starting_structure": "a calculated one from the Alexandria database"}, "values": {"sites": {"Sr": {"Vzz_1e21_V_per_m2": 3.34, "asymmetry": 0.09, "isotope": "87Sr", "quadrupole_coupling_size_MHz": 24.6, "highest_NQR_line_MHz": 4.1}, "Mg": {"Vzz_1e21_V_per_m2": -0.81, "asymmetry": 0.0, "isotope": "25Mg", "quadrupole_coupling_size_MHz": 3.91, "highest_NQR_line_MHz": 1.17}, "Au1": {"Vzz_1e21_V_per_m2": -4.87, "asymmetry": 0.0, "Vzz_axis": "along c", "isotope": "197Au", "quadrupole_coupling_size_MHz": 64.4, "highest_NQR_line_MHz": 32.2}, "Au2": {"Vzz_1e21_V_per_m2": -11.1, "asymmetry": 0.02, "Vzz_axis": "along c (towards a neighbouring Ge)", "isotope": "197Au", "quadrupole_coupling_size_MHz": 147, "highest_NQR_line_MHz": 73.5}, "Ge1": {"Vzz_1e21_V_per_m2": -7.48, "asymmetry": 0.0, "isotope": "73Ge", "quadrupole_coupling_size_MHz": 35.5, "highest_NQR_line_MHz": 5.91}, "Ge2": {"Vzz_1e21_V_per_m2": -8.23, "asymmetry": 0.0, "isotope": "73Ge", "quadrupole_coupling_size_MHz": 39.0, "highest_NQR_line_MHz": 6.5}, "Ge3": {"Vzz_1e21_V_per_m2": -7.52, "asymmetry": 0.52, "isotope": "73Ge", "quadrupole_coupling_size_MHz": 35.7, "highest_NQR_line_MHz": 5.81}}}, "ground_state": {"method": "r²SCAN", "program": "dft", "energy_above_hull_meV_per_atom": 40, "magnetic_order": "none"}, "notes_on_the_results": {"notes": ["By Löwdin's projections in the DFT code, Au1's d orbitals hold 9.64 electrons, and dxy + dx²−y² − (dxz + dyz)/2 − dz² is +0.03, with z along the axis of Vzz; Au2's d orbitals hold 9.54 electrons, and dxy + dx²−y² − (dxz + dyz)/2 − dz² is +0.01, with z along the axis of Vzz. These counts move charge from anions to cations, so they compare only between sites with like neighbours, and to about 0.03 electron. A positive imbalance makes Vzz more positive, but uneven p orbitals, which aren't counted, often outweigh it.", "The gradient at Au1 and Au2 is less sure than the known error says. Those of linear gold(I) were 11 to 38% too small, and those of square-planar gold(III) up to 1.9 mm/s off, most of all where the measured one is near zero.", "At Sr, Mg, Ge1, Ge2 and Ge3, a coarser mesh of k-points may change the gradient by up to a quarter, or by 0.04 × 10²¹ V/m² where it is small."]}, "run_times": {"this_property": ["r²SCAN single point with electric field gradients (10 atoms, 1,690 k-points): 84 s on 4 vCPUs (Intel Xeon).", "r²SCAN single point with electric field gradients on a coarser k-mesh as a check (10 atoms, 800 k-points): 72 s on 4 vCPUs (Intel Xeon).", "r²SCAN single point (10 atoms, 384 k-points): 35 s on 4 vCPUs (AMD EPYC).", "Together these used 13 vCPU-minutes."]}}